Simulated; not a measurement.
{"material": "ZrNi2Al5", "structure_type": "space group I4/mmm", "space_group": "I4/mmm (139)", "method": "Plane-wave PAW DFT, on a perfect, fully ordered crystal. r²SCAN, PBEsol and RPBE each relaxed it at 0 K within its space group, and searched its primitive cell for a lower electronic or magnetic state. Each keeps its own lattice. The main method is r²SCAN, whose lattice and moments any further method takes, with no such search. Spin–orbit coupling is left out unless it's named. The linearised Boltzmann equation was solved with harmonic phonons and their couplings from density-functional perturbation theory. It leaves out thermal expansion, anharmonicity, defects, and scattering by other electrons or by spins. A mean resistivity is that of the mean conductivity. A mean free path is the Fermi surface's ρλ over the resistivity, unless it's weighted by the current.", "lab_check": "This method missed its lab check. At room temperature the main method differed from the measured phonon-limited resistivities of 10 compounds by a factor of 1.6 on average (7 too low). Studies of one compound can differ by 70%. It differed from 16 less certain values, most of which include defects' resistance, by a factor of 1.9 on average (15 too low).", "conventional_cell_by_method": {"r²SCAN": {"a_A": 3.9973, "c_A": 14.4872}, "PBEsol": {"a_A": 3.9874, "c_A": 14.4581}, "RPBE": {"a_A": 4.053, "c_A": 14.7011}}, "primitive_cell_in_r²SCAN": {"vectors_A": [[-1.9986, 1.9986, 7.2436], [1.9986, -1.9986, 7.2436], [1.9986, 1.9986, -7.2436]], "fractional_sites": [["Zr", 0.0, 0.0, 0.0], ["Ni", 0.2396, 0.2396, 0.0], ["Ni", 0.7604, 0.7604, 0.0], ["Al", 0.5, 0.5, 0.0], ["Al", 0.6484, 0.1484, 0.5], ["Al", 0.1484, 0.6484, 0.5], ["Al", 0.3516, 0.8516, 0.5], ["Al", 0.8516, 0.3516, 0.5]]}, "by_method": {"r²SCAN": {"resistivity_uohm_cm": {"295 K": {"along a": 10.9, "along c": 25.1, "mean": 13.5}, "373 K": {"along a": 14.4, "along c": 32.9, "mean": 17.7}, "673 K": {"along a": 26.8, "along c": 61.0, "mean": 33.0}}, "at_295_K": {"mean_free_path_nm": {"along a": 12.2, "along c": 13.5}, "current_weighted_mean_free_path_nm": {"along a": 14.0, "along c": 14.5}}, "on_the_0_K_Fermi_surface": {"electron_phonon_coupling": 0.206, "transport_coupling": {"along a": 0.24, "along c": 0.197}, "log_mean_phonon_meV": 23.3, "squared_plasma_energy_eV2": {"along a": 22.3, "along c": 8.11}}}, "PBEsol": {"resistivity_uohm_cm": {"295 K": {"along a": 11.1, "along c": 25.2, "mean": 13.6}, "373 K": {"along a": 14.5, "along c": 33.0, "mean": 17.8}, "673 K": {"along a": 26.9, "along c": 60.7, "mean": 33.0}}, "at_295_K": {"mean_free_path_nm": {"along a": 12.1, "along c": 13.4}, "current_weighted_mean_free_path_nm": {"along a": 14.0, "along c": 14.4}}, "on_the_0_K_Fermi_surface": {"electron_phonon_coupling": 0.2, "transport_coupling": {"along a": 0.233, "along c": 0.191}, "log_mean_phonon_meV": 22.8, "squared_plasma_energy_eV2": {"along a": 21.3, "along c": 7.89}}}, "RPBE": {"resistivity_uohm_cm": {"295 K": {"along a": 12.3, "along c": 27.9, "mean": 15.2}, "373 K": {"along a": 16.1, "along c": 36.4, "mean": 19.8}, "673 K": {"along a": 29.7, "along c": 66.4, "mean": 36.4}}, "at_295_K": {"mean_free_path_nm": {"along a": 11.3, "along c": 12.4}, "current_weighted_mean_free_path_nm": {"along a": 12.9, "along c": 13.4}}, "on_the_0_K_Fermi_surface": {"electron_phonon_coupling": 0.206, "transport_coupling": {"along a": 0.238, "along c": 0.198}, "log_mean_phonon_meV": 21.8, "squared_plasma_energy_eV2": {"along a": 19.9, "along c": 7.43}}}, "r²SCAN with spin–orbit coupling": {"resistivity_uohm_cm": {"295 K": {"along a": 11.0, "along c": 25.4, "mean": 13.6}, "373 K": {"along a": 14.4, "along c": 33.3, "mean": 17.8}, "673 K": {"along a": 27.0, "along c": 61.8, "mean": 33.2}}, "at_295_K": {"mean_free_path_nm": {"along a": 12.2, "along c": 13.5}, "current_weighted_mean_free_path_nm": {"along a": 14.0, "along c": 14.5}}, "on_the_0_K_Fermi_surface": {"electron_phonon_coupling": 0.206, "transport_coupling": {"along a": 0.24, "along c": 0.197}, "log_mean_phonon_meV": 23.3, "squared_plasma_energy_eV2": {"along a": 22.2, "along c": 8.01}}}}, "mean_resistivity_at_295_K": {"range_across_methods_as_percent_of_their_mean": 12.0, "over_copper's_in_the_same_functional": {"r²SCAN": 8.13, "PBEsol": 8.39, "RPBE": 8.13, "r²SCAN with spin–orbit coupling": 8.17}}, "convergence_in_r²SCAN_at_295_K": {"meshes": {"electrons": [20, 20, 20], "phonons": [4, 4, 4], "scattering": [16, 16, 16]}, "compared_with": "only a scattering mesh of half the divisions", "largest_change_of_the_resistivity_along_an_axis_percent": -0.5}, "run_times": ["r²SCAN relaxation of the crystal, with a search for lower electronic states, in the DFT code (8 atoms): 349 s on 32 vCPUs (AMD EPYC).", "PBEsol relaxation of the crystal, with a search for lower electronic states, in the DFT code (8 atoms): 430 s on 32 vCPUs (AMD EPYC 9755).", "RPBE relaxation of the crystal, with a search for lower electronic states, in the DFT code (8 atoms): 395 s on 32 vCPUs (AMD EPYC 9755).", "r²SCAN phonons and phonon-limited resistivity, in the DFT code, 2 runs (8 atoms): 4,724 to 7,061 s each on 32 vCPUs (AMD EPYC 9755, Intel Xeon).", "PBEsol phonons and phonon-limited resistivity, in the DFT code, 2 runs (8 atoms): 121 to 135 s each on one H100.", "RPBE phonons and phonon-limited resistivity, in the DFT code (8 atoms): 229 s on one H100.", "r²SCAN with spin–orbit coupling phonons and phonon-limited resistivity, in the DFT code, 2 runs (8 atoms): 1,033 to 1,322 s each on one H100.", "RPBE phonons and phonon-limited resistivity, in the DFT code (8 atoms): 2,957 s on 32 vCPUs (Intel Xeon).", "r²SCAN with spin–orbit coupling phonons and phonon-limited resistivity, in the DFT code, in which at least one calculation stopped for want of memory: 29,330 s on 32 vCPUs (AMD EPYC)."]}